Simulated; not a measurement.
{"formula": "SrGa2As2", "space_group": "P2/m", "property": "effective masses", "method": {"name": "r²SCAN without spin–orbit coupling or phonons, as the bare bands' conductivity masses, averaged over each edge's carriers at 300 K", "program": "The DFT code and BoltzTraP2 26.3.1", "known_error": "In our tests against HSE06 with spin–orbit coupling, r²SCAN's mean masses were 8% off for the electrons of 12 semiconductors and 13% off for the holes of nine, which were mostly too light."}, "notes": ["A carrier's mass is the harmonic mean over directions.", "The distance to the next band is the least at one k-point, among the states within 0.1 eV of the edge.", "Coordinates of k are in the reciprocal axes of the conventional cell."], "structure": {"cell": {"a": 9.621, "b": 4.056, "c": 12.559, "beta": 95.84}, "sites": [["Sr", "1a", 0, 0, 0], ["Sr", "1g", 0.5, 0, 0.5], ["Sr", "2n", 0.2011, 0.5, 0.2758], ["Ga", "2m", 0.1077, 0, 0.5633], ["Ga", "2m", 0.4, 0, 0.0533], ["Ga", "2n", 0.196, 0.5, 0.8238], ["Ga", "2n", 0.3932, 0.5, 0.7198], ["As", "2m", 0.0522, 0, 0.7576], ["As", "2m", 0.4504, 0, 0.2536], ["As", "2n", 0.244, 0.5, 0.0236], ["As", "2n", 0.2594, 0.5, 0.5343]], "relaxed_in": "r²SCAN", "starting_structure": "a calculated one from the Materials Project"}, "values": {"electron_mass_mₑ": 0.16, "electron_masses_by_direction_mₑ": {"along b": 0.1, "at 23° from the normal to the bc plane": 0.14, "at 13° from [10−1]": 0.37}, "electron_density_of_states_mass_mₑ": 0.16, "effective_density_of_conduction_states_at_300_K_per_cm3": 1.6e+18, "conduction_bottom_at": "zone-boundary point k = (0.5, 0, −0.5)", "distance_to_the_next_conduction_band_eV": 0.17, "hole_mass_mₑ": 0.39, "hole_masses_by_direction_mₑ": {"at 6° from a": 0.18, "along b": 0.65, "at 6° from the normal to the ab plane": 1.8}, "hole_density_of_states_mass_mₑ": 0.52, "effective_density_of_valence_states_at_300_K_per_cm3": 9.4e+18, "valence_top_at": "zone-boundary point k = (0.5, 0, −0.5)", "distance_to_the_next_valence_band_eV": 0.38}, "ground_state": {"method": "r²SCAN", "program": "dft", "energy_above_hull_meV_per_atom": 0, "magnetic_order": "none"}, "notes_on_the_results": {"notes": ["The remaining notes are on the crystal's structure and ground state.", "At its size, the gap in r²SCAN is typically 20 to 40% too narrow, by our tests, and can be under half the real one."]}, "run_times": {"this_property": ["r²SCAN single point with band energies, 6 runs (20 atoms, 48 k-points): from 19 s (bands at 39 k-points) to 55 s (bands at 320 k-points) on 16 vCPUs (AMD EPYC), summing to 3.9 min.", "BoltzTraP2, band interpolation and Boltzmann transport (20 atoms, 5 bands, 720 irreducible k-points): 18 s on 4 vCPUs (AMD EPYC).", "Together these used 64 vCPU-minutes."]}}